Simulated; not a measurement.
{"formula": "Zn3Mn2O7", "space_group": "Cmc2_1", "property": "Bader charges", "method": {"name": "r²SCAN+U (U = 1.7 eV on Mn), with Bader's analysis of the density", "program": "our DFT code", "known_error": "In our tests on over 100 crystals, our DFT code's and VASP's mean charges of an element differed by 0.01 e in the median, and by about 0.3 e at most, in perchlorates, where our DFT code's match a calculation with all the electrons."}, "notes": ["A Bader charge is not an oxidation state: in a salt it's usually smaller, and in an alloy it also counts how the atoms share the space.", "Our own script averages the atoms' charges, and gives any maximum of the density on a bond between two like atoms of a non-metal or metalloid to those atoms.", "The remaining notes are on the crystal's structure and ground state.", "In our tests on oxides, the gap in r²SCAN with a U missed measured ones by 0.5 eV on average, and was about as often too wide as too narrow.", "r²SCAN+U can choose the wrong magnetic order, or give one to a crystal that really has none."], "structure": {"cell": {"a": 17.787, "b": 5.039, "c": 5.121}, "sites": [["Zn", "4a", 0, 0.2462, 0], ["Zn", "8b", 0.1976, 0.2408, 0.1025], ["Mn", "8b", 0.1024, 0.2495, 0.545], ["O", "4a", 0, 0.3704, 0.6108], ["O", "8b", 0.0764, 0.0675, 0.2305], ["O", "8b", 0.132, 0.4373, 0.8502], ["O", "8b", 0.202, 0.1371, 0.4875]], "relaxed_in": "r²SCAN+U (U = 1.7 eV on Mn)", "starting_structure": "a calculated one from the Materials Project"}, "values": {"mean_charges_e": {"Zn": 1.37, "Mn": 2.02, "O": -1.16}, "mean_basin_volumes_Å3": {"Zn": 8.8, "Mn": 6.7, "O": 10.7}}, "ground_state": {"method": "r²SCAN+U", "program": "our DFT code", "energy_above_hull_meV_per_atom": 80, "magnetic_order": "ferromagnetic"}, "run_times": {"this_property": ["Our DFT code, r²SCAN+U single point with Bader charges (24 atoms, 192 k-points, spin-polarised): 61 s on 16 vCPUs (AMD EPYC)."]}}